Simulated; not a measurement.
{"material": "LuPt", "space_group": "Pnma (62)", "method": "Plane-wave PAW DFT in our DFT code, on a perfect, fully ordered crystal, which may really be disordered, or stable only at another pressure or temperature. The main method, r²SCAN, relaxed it at 0 K within its space group, and searched its primitive cell for a lower electronic or magnetic state. Its Fermi surface is in r²SCAN, PBEsol, LAK (the meta-GGA of Lebeda, Aschebrock and Kümmel), HSE06 and r²SCAN with spin–orbit coupling, all from that structure and any moments, with no further search. Spin–orbit coupling is left out unless it's named. The interpolated bands were cut into sheets at a row of energies, for a thermal mean at 295 K, and Chambers's formula was summed over the electrons' semiclassical orbits on them, without magnetic breakdown. Except in any section on phonons, the scattering isn't calculated. Every state is assumed to have either the same mean free path λ or the same relaxation time, whose size then cancels from the weak-field Hall coefficient.", "definitions": "The Hall tensor R is that of E = (R B) × J, and is negative for electrons. Its mean is a third of its trace. The Hall density is 1/|eR|, from that mean, and counts the carriers only for a single round pocket. ρλ is the resistivity times an equal path, and its mean is that of the mean conductivity. The Hall mobility is the size of the mean R over the mean resistivity, so in an anisotropic metal it mixes directions. It's left out where the anisotropy is extreme, or puts it above the mobility for every choice of axes. The ballistic conductance is per area of the named plane. x lies along a, y in the plane of a and b, and z at right angles to both.", "tests": "Our tests, as shares of a Hall tensor's largest component (or of 0.5e-10 m³/C, if that is more), for assumed scattering: in the main method, finer meshes and sheets moved about 4,000 metals' tensors at 0 K by a median 0.3%, about one in 100 by over 10%, and the worst by 56%. Our own sum over the triangles stands in for the orbits where the usual sheets failed, where ρλ differs over tenfold between directions, or where the tensors at 0 and 295 K lie very far apart. In PBEsol, VASP with BoltzTraP2 repeated 131 cells of up to 8 atoms within a median 2.5% for equal paths and 5% for equal times, though a tenth were over about 20% off, and the worst 73%. The finer settings moved the mean transverse magnetoresistance at 100 T nm by a median 0.3% of itself and up to 20%, where it's over 0.001%. HSE06's k-mesh is twice as coarse as the others', and neither it nor the phonons' meshes were tested.", "lab_check": "Our Hall coefficients missed their lab check, which was fixed beforehand for equal paths. In 15 nonmagnetic compounds at room temperature, two of them silicides and none an aluminide, the main method's differed from the measured ones by a median 59%, with one sign wrong, and 5 of 14 elements' signs were wrong too. For equal times the compounds' differed by 57%, with no sign wrong. With the phonons' own scattering they differed by 39%, with no sign wrong, in the 14 that gave a value. Most of the measurements are of films or were read off figures, and three doubtful ones were left out. Other studies of three of our worst misses, which we looked for only afterwards, differ from those used by up to tenfold and lie nearer to ours, so these figures may overstate our errors up to twofold.", "series": ["The Lu–Pt system: Hall coefficients", "Crystals in Pnma with 4 Pt and 4 X in the primitive cell: Hall coefficients"], "doubts": ["Some of these results are doubtful; see the notes after them."], "with_the_phonons'_scattering": "Its phonons weren't calculated, so its stability is unchecked too.", "Hall_coefficient_at_295_K_for_assumed_scattering_1e-10_m3_C": {"r²SCAN": {"equal_mean_free_paths": {"field along a": -1.08, "field along b": 0.222, "field along c": 1.19, "mean": 0.11}, "equal_relaxation_times": {"field along a": 0.655, "field along b": 1.15, "field along c": 1.6, "mean": 1.14}}, "PBEsol": {"equal_mean_free_paths": {"field along a": -1.17, "field along b": -0.018, "field along c": 1.16, "mean": -0.009}, "equal_relaxation_times": {"field along a": 0.653, "field along b": 1.31, "field along c": 1.65, "mean": 1.2}}, "LAK": {"equal_mean_free_paths": {"field along a": -0.935, "field along b": -0.088, "field along c": 1.24, "mean": 0.072}, "equal_relaxation_times": {"field along a": 0.564, "field along b": 0.668, "field along c": 1.8, "mean": 1.01}}, "HSE06": {"equal_mean_free_paths": {"field along a": -1.26, "field along b": -0.554, "field along c": 0.625, "mean": -0.396}, "equal_relaxation_times": {"field along a": 0.319, "field along b": 0.464, "field along c": 1.6, "mean": 0.793}}, "r²SCAN with spin–orbit coupling": {"equal_mean_free_paths": {"field along a": -0.251, "field along b": -1.41, "field along c": 1.98, "mean": 0.107}, "equal_relaxation_times": {"field along a": 0.547, "field along b": -0.592, "field along c": 1.85, "mean": 0.603}}}, "its_mean_for_equal_paths": {"sign": "The methods disagree on its sign.", "range_across_methods_1e-10_m3_C": 0.506, "as_percent_of_their_mean_size": 360.0, "equal_times_give_the_opposite_sign_in": ["HSE06"]}, "by_band_in_r²SCAN_for_equal_paths": {"about": "The bands near the Fermi level, upwards in energy, but for those with next to no part. Two that a screw axis sticks together on a face of the zone count as one.", "bands": [{"percent_of_the_conductivity": 48.9, "part_of_the_mean_Hall_coefficient_1e-10_m3_C": 4.85}, {"percent_of_the_conductivity": 51.1, "part_of_the_mean_Hall_coefficient_1e-10_m3_C": -4.75}]}, "magnetoresistance": {"about": "The rise of the resistivity in a field, in % and to no finer than 0.001, for equal paths. It depends only on the field times the path. A mean is over fields and currents along x, y and z. These values have no lab check.", "transverse_mean": {"r²SCAN": {"100 T nm": 1.9, "1000 T nm": 48.0}, "PBEsol": {"100 T nm": 1.9, "1000 T nm": 48.0}, "LAK": {"100 T nm": 1.9, "1000 T nm": 47.0}, "HSE06": {"100 T nm": 1.9, "1000 T nm": 48.0}, "r²SCAN with spin–orbit coupling": {"100 T nm": 2.0, "1000 T nm": 57.0}}, "longitudinal_mean": {"r²SCAN": {"100 T nm": 1.1, "1000 T nm": 23.0}, "PBEsol": {"100 T nm": 1.1, "1000 T nm": 23.0}, "LAK": {"100 T nm": 1.1, "1000 T nm": 24.0}, "HSE06": {"100 T nm": 1.1, "1000 T nm": 24.0}, "r²SCAN with spin–orbit coupling": {"100 T nm": 0.83, "1000 T nm": 16.0}}, "in_r²SCAN_at_100_T_nm": {"field along x": {"current along x": 1.1, "current along y": 1.6, "current along z": 2.3}, "field along y": {"current along x": 2.2, "current along y": 1.1, "current along z": 1.8}, "field along z": {"current along x": 1.9, "current along y": 1.3, "current along z": 1.1}}}, "Fermi_surface": {"r²SCAN": {"rho_lambda_1e-16_ohm_m2": {"along a": 14.7, "along b": 11.9, "along c": 22.4, "mean": 15.2}, "mean_speed_1e5_m_s": 5.59, "ballistic_conductance_1e15_S_m2": {"(001)": 0.4, "(100)": 0.504, "(010)": 0.581, "(110)": 0.558, "(101)": 0.433, "(011)": 0.5, "(111)": 0.504}}, "PBEsol": {"rho_lambda_1e-16_ohm_m2": {"along a": 14.6, "along b": 11.8, "along c": 22.1, "mean": 15.1}, "mean_speed_1e5_m_s": 5.37, "ballistic_conductance_1e15_S_m2": {"(001)": 0.404, "(100)": 0.506, "(010)": 0.587, "(110)": 0.562, "(101)": 0.437, "(011)": 0.505, "(111)": 0.507}}, "LAK": {"rho_lambda_1e-16_ohm_m2": {"along a": 14.9, "along b": 11.9, "along c": 22.6, "mean": 15.3}, "mean_speed_1e5_m_s": 5.71, "ballistic_conductance_1e15_S_m2": {"(001)": 0.398, "(100)": 0.497, "(010)": 0.58, "(110)": 0.558, "(101)": 0.43, "(011)": 0.499, "(111)": 0.503}}, "HSE06": {"rho_lambda_1e-16_ohm_m2": {"along a": 14.9, "along b": 11.5, "along c": 22.6, "mean": 15.1}, "mean_speed_1e5_m_s": 6.38, "ballistic_conductance_1e15_S_m2": {"(001)": 0.401, "(100)": 0.499, "(010)": 0.592, "(110)": 0.569, "(101)": 0.431, "(011)": 0.507, "(111)": 0.51}}, "r²SCAN with spin–orbit coupling": {"rho_lambda_1e-16_ohm_m2": {"along a": 16.4, "along b": 13.0, "along c": 25.6, "mean": 16.9}, "mean_speed_1e5_m_s": 5.03, "ballistic_conductance_1e15_S_m2": {"(001)": 0.35, "(100)": 0.445, "(010)": 0.523, "(110)": 0.508, "(101)": 0.385, "(011)": 0.451, "(111)": 0.458}}}, "at_0_K": {"Hall_coefficient_1e-10_m3_C": {"r²SCAN": {"equal_mean_free_paths": {"field along a": -0.91, "field along b": -1.36, "field along c": 1.43, "mean": -0.279}, "equal_relaxation_times": {"field along a": 0.76, "field along b": 0.832, "field along c": 1.68, "mean": 1.09}}}, "largest_change_of_a_component_with_finer_meshes_and_sheets_in_r²SCAN": {"equal_mean_free_paths": {"1e-10_m3_C": 0.005, "percent_of_the_largest_component": 0.3}, "equal_relaxation_times": {"1e-10_m3_C": 0.005, "percent_of_the_largest_component": 0.3}}}, "copper_calculated_likewise": {"Hall_coefficient_at_295_K_1e-10_m3_C": {"with_the_phonons'_scattering": {"r²SCAN": -0.399, "PBEsol": -0.389, "RPBE": -0.477}, "equal_mean_free_paths": {"r²SCAN": -0.357, "PBEsol": -0.358, "LAK": -0.35, "HSE06": -0.375}, "equal_relaxation_times": {"r²SCAN": -0.452, "PBEsol": -0.453, "LAK": -0.444, "HSE06": -0.472}}, "transverse_magnetoresistance_at_100_T_nm_percent": {"r²SCAN": 0.027, "PBEsol": 0.027, "LAK": 0.027, "HSE06": 0.028}}, "structure_in_r²SCAN": {"conventional_cell": {"lengths_A": [6.8439, 4.4204, 5.4693], "angles_deg": [90.0, 90.0, 90.0]}, "primitive_vectors_A": [[6.8439, 0.0, 0.0], [0.0, 4.4204, 0.0], [0.0, 0.0, 5.4693]], "fractional_sites": [["Lu", 0.1814, 0.25, 0.1416], ["Lu", 0.3186, 0.75, 0.6416], ["Lu", 0.8186, 0.75, 0.8584], ["Lu", 0.6814, 0.25, 0.3584], ["Pt", 0.0432, 0.25, 0.6567], ["Pt", 0.4568, 0.75, 0.1567], ["Pt", 0.9568, 0.75, 0.3433], ["Pt", 0.5432, 0.25, 0.8433]]}, "notes_on_the_results": {"doubts": ["In HSE06 the program warned of a possible lower state, with a gap or unpaired spins, though true metals can get that warning too. None was searched for.", "For a field along at least one axis, the Hall coefficient's sign depends on the scattering.", "In r²SCAN its bands' parts of the mean Hall coefficient for equal paths nearly cancel, so unequal scattering could change even its sign."]}, "run_times": ["r²SCAN relaxation of the crystal, with a search for lower electronic states, in our DFT code (8 atoms): 154 s on 32 vCPUs (AMD EPYC).", "r²SCAN Fermi sheets at 295 K, with their orbits in a magnetic field, in our DFT code (8 atoms): 384 s on 16 vCPUs (AMD EPYC).", "r²SCAN Fermi sheets at 0 K, with their orbits in a magnetic field, in our DFT code, 2 runs (8 atoms): 61 to 190 s each on 16 vCPUs (Intel Xeon).", "PBEsol Fermi sheets at 295 K, with their orbits in a magnetic field, in our DFT code (8 atoms): 436 s on 16 vCPUs (Intel Xeon).", "LAK Fermi sheets at 295 K, with their orbits in a magnetic field, in our DFT code (8 atoms): 542 s on 16 vCPUs (Intel Xeon).", "HSE06 Fermi sheets at 295 K, with their orbits in a magnetic field, in our DFT code (8 atoms): 428 s on 16 vCPUs (Intel Xeon).", "r²SCAN with spin–orbit coupling Fermi sheets at 295 K, with their orbits in a magnetic field, in our DFT code (8 atoms): 362 s on 16 vCPUs (AMD EPYC)."]}